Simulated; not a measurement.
{"formula": "MgMoO4", "space_group": "P2/c", "property": "infrared spectrum", "method": {"name": "r²SCAN, from the harmonic vibrations at Γ and the Born charges", "program": "dft", "known_error": "In our tests of r²SCAN on 200 measured infrared and Raman lines of 41 crystals, half of the frequencies were within 1.6% and nine in ten within 7%, soft ones worst, but no intensity was compared with a measurement."}, "notes": ["By symmetry, the optical modes are 8Ag + 10Bg, seen in Raman spectra alone; and 7Au + 8Bu, seen in infrared spectra alone.", "Only a few kinds of bond are examined in naming a mode's motion, so it may also stretch others.", "The lines are at their harmonic, transverse frequencies. Stability away from Γ wasn't calculated. Intensities are areas, averaged over directions and for a mole of the formula as it's written. A relative one has the largest as 100, and is null where symmetry forbids the line. Brackets give the direction of the field that is absorbed. Only the main shares of the kinetic energy are given.", "The remaining notes are on the crystal's structure and ground state.", "A crystal with this formula and space group has been made, but this one began from another, predicted structure, and needn't have the same arrangement of atoms.", "The gap in r²SCAN is typically 20 to 30% too narrow, by our tests."], "caution": "The crystal's structure or ground state is in some doubt; see the notes after the results.", "structure": {"cell": {"a": 5.361, "b": 5.38, "c": 5.659, "beta": 116.25}, "sites": [["Mg", "2e", 0, 0.1309, 0.25], ["Mo", "2f", 0.5, 0.6436, 0.25], ["O", "4g", 0.2179, 0.1406, 0.662], ["O", "4g", 0.3149, 0.3844, 0.3526]], "relaxed_in": "r²SCAN", "starting_structure": "a calculated one from the Alexandria database"}, "values": {"infrared_active_lines": 15, "strongest_line_cm-1": 665, "its_intensity_km_per_mol": 1327, "total_intensity_km_per_mol": 6476, "highest_polar_longitudinal_frequency_cm-1": 899, "lines": [{"frequency_cm-1": 100, "symmetry": "Bg", "relative_intensity": null, "raman_active": true, "kinetic_energy": "O 89%"}, {"frequency_cm-1": 112, "symmetry": "Bu (⊥ b)", "relative_intensity": 0, "raman_active": false, "kinetic_energy": "O 97%"}, {"frequency_cm-1": 145, "symmetry": "Bg", "relative_intensity": null, "raman_active": true, "kinetic_energy": "O 52%, Mo 42%"}, {"frequency_cm-1": 173, "symmetry": "Ag", "relative_intensity": null, "raman_active": true, "kinetic_energy": "O 74%, Mo 20%"}, {"frequency_cm-1": 174, "symmetry": "Bg", "relative_intensity": null, "raman_active": true, "kinetic_energy": "O 66%, Mo 31%"}, {"frequency_cm-1": 233, "symmetry": "Ag", "relative_intensity": null, "raman_active": true, "kinetic_energy": "O 37%, Mo 33%, Mg 30%"}, {"frequency_cm-1": 235, "symmetry": "Bu (⊥ b)", "relative_intensity": 4, "raman_active": false, "kinetic_energy": "Mg 58%, Mo 29%"}, {"frequency_cm-1": 257, "symmetry": "Bg", "relative_intensity": null, "raman_active": true, "kinetic_energy": "Mg 52%, Mo 32%, O 16%"}, {"frequency_cm-1": 291, "symmetry": "Au (∥ b)", "relative_intensity": 28, "raman_active": false, "kinetic_energy": "O 62%, Mg 38%"}, {"frequency_cm-1": 300, "symmetry": "Bu (⊥ b)", "relative_intensity": 55, "raman_active": false, "kinetic_energy": "O 78%"}, {"frequency_cm-1": 308, "symmetry": "Ag", "relative_intensity": null, "raman_active": true, "kinetic_energy": "O 92%"}, {"frequency_cm-1": 309, "symmetry": "Bg", "relative_intensity": null, "raman_active": true, "kinetic_energy": "O 49%, Mg 48%"}, {"frequency_cm-1": 340, "symmetry": "Ag", "relative_intensity": null, "raman_active": true, "kinetic_energy": "Mg 57%, O 22%, Mo 21%"}, {"frequency_cm-1": 345, "symmetry": "Au (∥ b)", "relative_intensity": 0, "raman_active": false, "kinetic_energy": "O 49%, Mg 29%, Mo 22%"}, {"frequency_cm-1": 353, "symmetry": "Bu (⊥ b)", "relative_intensity": 62, "raman_active": false, "kinetic_energy": "Mg 78%, O 16%"}, {"frequency_cm-1": 375, "symmetry": "Bg", "relative_intensity": null, "raman_active": true, "kinetic_energy": "Mg 59%, Mo 21%, O 20%"}, {"frequency_cm-1": 377, "symmetry": "Au (∥ b)", "relative_intensity": 10, "raman_active": false, "kinetic_energy": "O 80%, Mg 19%"}, {"frequency_cm-1": 386, "symmetry": "Bg", "relative_intensity": null, "raman_active": true, "kinetic_energy": "Mo 46%, Mg 29%, O 25%"}, {"frequency_cm-1": 390, "symmetry": "Bu (⊥ b)", "relative_intensity": 44, "raman_active": false, "kinetic_energy": "O 70%, Mg 23%"}, {"frequency_cm-1": 394, "symmetry": "Ag", "relative_intensity": null, "raman_active": true, "kinetic_energy": "O 83%"}, {"frequency_cm-1": 410, "symmetry": "Au (∥ b)", "relative_intensity": 3, "raman_active": false, "kinetic_energy": "O 94%"}, {"frequency_cm-1": 443, "symmetry": "Bu (⊥ b)", "relative_intensity": 55, "raman_active": false, "kinetic_energy": "O 84%", "motion": "stretches Mo–O"}, {"frequency_cm-1": 499, "symmetry": "Au (∥ b)", "relative_intensity": 0, "raman_active": false, "kinetic_energy": "O 100%", "motion": "stretches Mo–O"}, {"frequency_cm-1": 510, "symmetry": "Bg", "relative_intensity": null, "raman_active": true, "kinetic_energy": "O 99%", "motion": "stretches Mo–O"}, {"frequency_cm-1": 565, "symmetry": "Bu (⊥ b)", "relative_intensity": 41, "raman_active": false, "kinetic_energy": "O 95%", "motion": "stretches Mo–O"}, {"frequency_cm-1": 587, "symmetry": "Ag", "relative_intensity": null, "raman_active": true, "kinetic_energy": "O 100%", "motion": "stretches Mo–O"}, {"frequency_cm-1": 665, "symmetry": "Au (∥ b)", "relative_intensity": 100, "raman_active": false, "kinetic_energy": "O 81%, Mo 19%", "motion": "stretches Mo–O"}, {"frequency_cm-1": 715, "symmetry": "Bg", "relative_intensity": null, "raman_active": true, "kinetic_energy": "O 95%", "motion": "stretches Mo–O"}, {"frequency_cm-1": 722, "symmetry": "Ag", "relative_intensity": null, "raman_active": true, "kinetic_energy": "O 98%", "motion": "stretches Mo–O"}, {"frequency_cm-1": 751, "symmetry": "Bu (⊥ b)", "relative_intensity": 74, "raman_active": false, "kinetic_energy": "O 78%, Mo 21%", "motion": "stretches Mo–O"}, {"frequency_cm-1": 797, "symmetry": "Bg", "relative_intensity": null, "raman_active": true, "kinetic_energy": "O 88%", "motion": "stretches Mo–O"}, {"frequency_cm-1": 847, "symmetry": "Au (∥ b)", "relative_intensity": 9, "raman_active": false, "kinetic_energy": "O 100%", "motion": "stretches Mo–O"}, {"frequency_cm-1": 891, "symmetry": "Ag", "relative_intensity": null, "raman_active": true, "kinetic_energy": "O 94%", "motion": "stretches Mo–O"}]}, "ground_state": {"method": "r²SCAN", "program": "dft", "energy_above_hull_meV_per_atom": 62, "magnetic_order": "none"}, "notes_on_the_results": {"notes": ["The Born charges, as means over directions and each element's atoms, are 2.67 for Mg, 5.62 for Mo and −2.07 for O. A line's dipole needn't follow from the mean Born charges, since their principal values run from 1.92 to 3.19 for Mg, from 4.23 to 7.53 for Mo and from −4.11 to −0.75 for O.", "The remaining notes are on the crystal's structure and ground state.", "The crystal lies 62 meV per atom above another structure of this formula, a measured one (COD 2300504) in space group C2/m."]}, "run_times": {"this_property": ["r²SCAN DFPT Γ-point phonons, permittivity and Born charges with their ground state (12 atoms, 5×5×5 k-mesh, further k-points of its own for the field's response): 28 s on 16 vCPUs (Intel Xeon)."]}}